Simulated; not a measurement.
{"formula": "CsUZrTe5", "space_group": "Pmma", "property": "surface energy and work function", "of": {"face": "(0 1 0)", "termination": "half a plane of Cs, with 2 Te at 2.08 Å beneath it as cut"}, "method": {"name": "r²SCAN+rVV10 on a slab", "program": "dft", "known_error": "In our r²SCAN tests on four faces of Fe and Ni, work functions were 0.25 to 1.0 eV too low, and Fe's mean surface energy matched measurement; other magnets' are untested."}, "notes": ["The slab was started in the crystal's magnetic order, and no other was tried at the face.", "Its f electrons can settle in other orbitals than the crystal's, which isn't checked directly. In our tests that moved a metal's surface energy by about 0.1 J/m², and made an oxide's far too high.", "The surface stress is rough: in our test on one face of a metal, it went from 0.8 to 1.9 N/m with the mesh and the thickness.", "The moments are sizes, for each element's outermost atoms, however deep those lie. Each is within a sphere whose radius is about 0.4 of its atom's shortest bond, so a change in that bond at the face changes the value by that alone.", "The cut leaves half of one plane on each side, and a face that ends in a whole plane can have very different values.", "The cut breaks 18.0 Cs–Te (3.90 to 4.19 Å) bonds per nm², for the two new faces together.", "The slab is bare and stoichiometric. A learned potential (PET-OMat) chose its cut and starting positions, from which r²SCAN+rVV10 relaxed it. A reconstruction may have been missed, and no other thickness was tried.", "The values leave out spin–orbit coupling.", "The remaining notes are on the crystal's structure and ground state.", "A partly filled 5f shell has several states in r²SCAN, and a calculation can end in one that is up to 0.1 eV per atom above the lowest, with another gap and another ranking of the magnetic orders. In our tests, r²SCAN's volumes for metals with moments on uranium ran from 4% too small to 7% too large.", "DFT can miss strong correlation in the 5f bands of uranium, so the real states at the Fermi level may be quite different.", "r²SCAN+rVV10 can give a metal moments that are too large, or that the real one lacks, and can choose the wrong order."], "caution": "Some of these results are doubtful; see the notes after them.", "values": {"surface_energy_J_per_m2": 0.25, "work_function_eV": 3.37, "tensile_surface_stress_averaged_over_directions_N_per_m": 0.0, "outer_atoms_move_out_from_slab_middle_A": {"Cs": -0.43}, "moment_within_spheres_of_topmost_atoms_μB": {"U": 2.34}, "their_moment_within_spheres_in_the_crystal_μB": {"U": 2.32}}, "structure": {"cell": {"a": 6.299, "b": 8.374, "c": 10.61}, "sites": [["Cs", "2e", 0.25, 0, 0.2127], ["U", "2f", 0.25, 0.5, 0.6621], ["Zr", "2b", 0, 0.5, 0], ["Te", "2f", 0.25, 0.5, 0.2284], ["Te", "4h", 0, 0.2468, 0.5], ["Te", "4k", 0.25, 0.2492, 0.8804]], "relaxed_in": "r²SCAN+rVV10", "starting_structure": "a measured one from the Crystallography Open Database", "slab": {"atoms": 32, "thickness_A": 16.7, "surface_cell": {"a": 6.3, "b": 10.61, "gamma": 90.0}}}, "ground_state": {"method": "r²SCAN+rVV10", "program": "dft", "energy_above_hull_meV_per_atom": 0, "magnetic_order": "antiferromagnetic", "kind_of_order_is_decided_in_this_method": false}, "notes_on_the_results": {"notes": ["Those differ slightly, which adds to the error of any difference between the runs, and can by itself fail a check.", "The atoms of so soft a crystal can stay where the learned potential left them, with forces under the limit, so the outer atoms' moves are unsure.", "The final run, on a finer mesh than the relaxation's, leaves forces of up to 0.09 eV/Å, so the moves are rough.", "The remaining notes are on the crystal's structure and ground state.", "The ground state's moments on uranium are the spins alone, without the orbital moments that spin–orbit coupling brings. The real moments on uranium, and their order, may be quite different, and in many such metals they vanish.", "The magnetic order is undecided, since the lowest states are too close to rank with confidence."]}, "run_times": {"this_property": ["The learned potential PET-OMat, first guess at the structure, which DFT may not use (32 atoms): 11 s on 4 vCPUs (AMD EPYC).", "The learned potential PET-OMat, screening and relaxations of candidate slabs, 3 runs (at most 96 atoms): from 1.9 min (1 face) to 8.8 min (12 faces) on 16 vCPUs, summing to 13 min.", "r²SCAN+rVV10 relaxation in a fixed cell (32 atoms, 24 k-points, spin-polarised, cell with vacuum, 5 steps): 36 min on 16 vCPUs (Intel Xeon).", "r²SCAN+rVV10 relaxation in a fixed cell, 2 runs (64 atoms, spin-polarised, cell with vacuum): 97 min (9 k-points, 4 steps) and 2.5 h (12 k-points, 11 steps) on 32 vCPUs.", "r²SCAN+rVV10 single point, 2 runs (32 atoms, spin-polarised, cell with vacuum): 5.1 min (36 k-points) and 5.5 min (54 k-points) on 16 vCPUs (Intel Xeon).", "r²SCAN+rVV10 single point, 3 runs (32 atoms, spin-polarised): from 6.9 min (252 k-points) to 15 min (180 k-points) on 16 vCPUs, summing to 32 min.", "r²SCAN+rVV10 single point (64 atoms, 18 k-points, spin-polarised, cell with vacuum): 30 min on 32 vCPUs (AMD EPYC).", "r²SCAN+rVV10 relaxation in a fixed cell (32 atoms, 18 k-points, spin-polarised, cell with vacuum, 6 steps): 4.1 min on 16 vCPUs (Intel Xeon).", "r²SCAN+rVV10 single point, with its SCF unconverged, 2 runs (64 atoms, 20 k-points, spin-polarised, cell with vacuum): 64 min to 2.1 h each on 32 vCPUs (AMD EPYC).", "r²SCAN+rVV10 single point, out of memory (64 atoms, 20 k-points, spin-polarised, cell with vacuum): 6 s on 32 vCPUs (AMD EPYC).", "Together these used 276 vCPU-hours.", "These runs were for 4 cuts of its faces together."]}}